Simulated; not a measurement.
{"formula": "K2Cu2ThSe4", "space_group": "C2/m", "property": "electric field gradients and quadrupole couplings", "method": {"name": "r²SCAN+rVV10", "program": "dft", "known_error": "In our tests on 74 crystals, 83 quadrupole couplings of various elements lay typically 10% from the measured ones, and within 25% four times in five, though small ones can be far off."}, "notes": ["The gradients are for atoms at rest. Vzz is the tensor's principal value of largest size. A coupling is the size of eQVzz/h, for the isotope's tabulated quadrupole moment Q (Stone, IAEA, INDC(NDS)-0833, 2021). A site's number counts its element's sites in the structure's order.", "Spin–orbit coupling is left out, which can move the gradients at and beside Th. In our tests it moved some heavy elements' by next to nothing, and Bi's in Bi₂Se₃ by over half.", "We haven't compared a gradient at Th with measurement, so the known error doesn't cover it.", "The remaining notes are on the crystal's structure and ground state.", "r²SCAN+rVV10 puts Cu's and Ag's filled d levels too high, so such a compound's gap is typically 0.6 to 1.1 eV too narrow, and can close."], "structure": {"cell": {"a": 14.96, "b": 4.127, "c": 7.835, "beta": 109.89}, "sites": [["K", "4i", 0.1371, 0, 0.564], ["Cu", "4i", 0.3181, 0, 0.0091], ["Th", "2a", 0, 0, 0], ["Se", "4i", 0.2041, 0, 0.1825], ["Se", "4i", 0.4775, 0, 0.2447]], "relaxed_in": "r²SCAN+rVV10", "starting_structure": "a calculated one, made by putting other elements into a structure from the Materials Project or the Crystallography Open Database and relaxing it with the learned potential PET-OMat"}, "values": {"sites": {"K": {"Vzz_1e21_V_per_m2": -0.66, "asymmetry": 0.31, "isotope": "39K", "quadrupole_coupling_size_MHz": 0.962, "highest_NQR_line_MHz": 0.488}, "Cu": {"Vzz_1e21_V_per_m2": 1.49, "asymmetry": 0.45, "Vzz_axis": "at 30° to its shortest bond (to Se)", "isotope": "63Cu", "quadrupole_coupling_size_MHz": 7.92, "highest_NQR_line_MHz": 4.09}, "Th": {"Vzz_1e21_V_per_m2": 9.12, "asymmetry": 0.31, "isotope": "229Th", "quadrupole_coupling_size_MHz": 685, "highest_NQR_line_MHz": 202}, "Se1": {"Vzz_1e21_V_per_m2": -11.8, "asymmetry": 0.14}, "Se2": {"Vzz_1e21_V_per_m2": 9.86, "asymmetry": 0.08}}}, "ground_state": {"method": "r²SCAN+rVV10", "program": "dft", "energy_above_hull_meV_per_atom": 1, "magnetic_order": "none"}, "notes_on_the_results": {"notes": ["By Löwdin's projections, Cu's d orbitals hold 9.82 electrons, and dxy + dx²−y² − (dxz + dyz)/2 − dz² is +0.03, with z along the axis of Vzz. These counts move charge from anions to cations, so they compare only between sites with like neighbours, and to about 0.03 electron. A positive imbalance makes Vzz more positive, but uneven p orbitals, which aren't counted, often outweigh it."]}, "run_times": {"this_property": ["r²SCAN+rVV10 single point with electric field gradients (9 atoms, 200 k-points): 13 s on 16 vCPUs (Intel Xeon).", "r²SCAN+rVV10 single point (9 atoms, 200 k-points): 15 s on 16 vCPUs (Intel Xeon).", "Together these used 7.5 vCPU-minutes."]}}